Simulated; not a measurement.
{"property": "XPS core-level shifts at a defect", "host": "β-Si₃N₄", "formula": "Si3N4", "space_group": "P6_3/m", "defect": "B on a site of Si next to an interstitial O", "symbol": "B_Si–O_i(-1)", "charge": -1, "series": ["Core-level shifts of B in β-Si₃N₄", "Core-level shifts of O in β-Si₃N₄", "Core-level shifts of the host's atoms around a guest on a site of Si next to an interstitial O in β-Si₃N₄"], "method": "Every value is calculated by DFT, and not measured, in the plane-wave PAW program VASP 6.6.1. The cell has 168 sites, on a lattice from r²SCAN in our DFT code, with one mean-value k-point, a cutoff of 410 eV and the PAW files B_GW, N, O and Si_GW. The start is the lowest state of this charge in an earlier search of many sites, shapes and spins, in r²SCAN and HSE06. Its relaxation is in the meta-GGA r²SCAN, as a closed shell. That state's bonds, charges and core levels are used to choose at most three atoms, within 5.5 Å of the defect. On that structure, r²SCAN, the screened hybrid HSE06 and the GGA PBEsol give each one's binding energy as the difference of two total energies (ΔSCF), without and with a whole core hole. Its electron leaves the cell, the valence electrons relax, and the atoms and the other core electrons are held. The hole has no spin, and there is no spin–orbit coupling. Such an energy holds a constant of the PAW file, so only its shift is given, from a reference in the same supercell. Our own code aligns each cell with the perfect one by its far atoms' core levels, and takes out the potential of a charged defect's images, as Kumagai and Oba's point charges (Phys. Rev. B 89, 195205) in the crystal's calculated static permittivity. Bader charges are from critic2, with the smooth valence density summed in the whole density's basins, so they can differ from all-electron ones. The warm-ups start from neutral atoms' density, which in a charged cell draws a harmless warning from VASP's mixer (BRMIX).", "definitions": "A positive shift is to a higher binding energy. It's that between two peaks of one sample, with one Fermi level, in the limit of few defects. A defect that moves the Fermi level also moves all the peaks together, which isn't counted. A charged defect's own potential is counted, with no screening by free carriers or by a nearby defect of the other sign. The initial-state part is from the Kohn–Sham core level in the ground state, and the screening part is the rest, which is negative where the electrons screen the hole better than at the reference. The final state is the one that an SCF with a closed shell reached, and there are no satellites, widths or intensities. Few atoms lie beside a dilute defect, so a shift doesn't show that its peak could be seen. A small v is a vacancy.", "lab_check": "This method missed its lab check, whose mark was a mean miss of 25%. On 36 shifts of a host's atom with one or two known bonds changed, r²SCAN's mean miss was 0.63 eV, or 56% of the measured shifts' mean size (59% in HSE06 and 52% in PBEsol). Of the 34 that were measured at 0.3 eV or more, it gave 33 the right sign and 1 almost no shift, but it gave the smaller shift of Si–H in silicon the wrong sign. All are lines of O, C, Si, Ge or As, so no metal's line was checked, and none was measured at a lone defect in a bulk crystal. They are of the same bond at a surface, at an interface or in a film, where its strain, screening and charge differ. Our shift was too large in 13 of the 14 where our defect was charged (mostly O–H), and too small in 15 of the 22 where it was neutral. On 6 shifts between two forms of a guest, mostly in heavily doped or implanted samples, r²SCAN's mean miss was 2.55 eV (89%), with every sign right. Most of that miss is from two shifts in SiO₂ between forms of opposite charge, which it made about 2.5 times too large.", "known_error": "In our tests in r²SCAN, a cell about twice as large moved 35 shifts at 16 charged defects by a mean 0.02 eV (1.5% of their mean size) and at most 0.08, and 12 shifts at 6 neutral ones by a mean 0.04 eV (6%) and at most 0.15, at a deep defect in silicon. A cutoff of 600 eV with harder PAW files for the light elements moved 20 shifts by a mean 0.01 eV (0.7%). Like atoms' core levels in the perfect cells differ by up to 0.04 eV, and mostly by under 0.01, so a shift of under 0.1 eV means little. Searching 61 defects again, with three times the random moves, found a lower state at 7 of their 183 stable charges (4%).", "notes": ["In our test on one pair of gas molecules, the frozen core of this PAW file for B made the B 1s shift 7% larger than all-electron ΔSCF's in PySCF."], "lines": [{"line": "B 1s", "atom": "B1", "which": "the defect's own B", "neighbours_in_r²SCAN": "4 N at 1.57 to 1.65 Å", "Bader_charge_in_r²SCAN_e": 2.23, "against": "the line of B_Si(-1) in the same crystal", "shift_eV": {"r²SCAN": 0.04, "HSE06": 0.04, "PBEsol": 0.01}, "agreement_between_methods": "The three methods agree that it's within 0.1 eV of zero. They span 0.03 eV.", "parts_in_r²SCAN_eV": {"initial_state": 0.05, "screening": -0.01}, "alignment_and_images_included_in_r²SCAN_eV": 0.05, "reference_sites_in_r²SCAN": [{"neighbours": "4 N at 1.60 to 1.62 Å", "Bader_charge_e": 2.23}]}, {"line": "O 1s", "atom": "O2", "which": "the defect's own O", "neighbours_in_r²SCAN": "1 N at 1.52 Å and 1 Si at 1.77 Å", "Bader_charge_in_r²SCAN_e": -0.93, "against": "the line of O_N(+1) in the same crystal", "shift_eV": {"r²SCAN": -3.28, "HSE06": -3.18, "PBEsol": -3.12}, "agreement_between_methods": "The three methods agree on the sign. They span 0.16 eV, or 5% of their mean size.", "parts_in_r²SCAN_eV": {"initial_state": -3.01, "screening": -0.27}, "alignment_and_images_included_in_r²SCAN_eV": -0.88, "reference_sites_in_r²SCAN": [{"neighbours": "3 Si at 1.80 Å", "Bader_charge_e": -1.69}]}, {"line": "N 1s", "atom": "N3", "which": "the N whose bonds the defect changes most, or one of several such, which is on or near a site of its own, 1.5 Å from the nearest part of the defect", "neighbours_in_r²SCAN": "1 O at 1.52 Å, 1 B at 1.65 Å and 2 Si at 1.79 to 1.87 Å", "Bader_charge_in_r²SCAN_e": -1.47, "against": "the line of N on the same kind of site in the perfect crystal", "shift_eV": {"r²SCAN": 1.43, "HSE06": 1.49, "PBEsol": 1.43}, "shift_from_the_mean_line_of_all_its_sites_eV": {"r²SCAN": 1.53, "HSE06": 1.59, "PBEsol": 1.53}, "agreement_between_methods": "The three methods agree on the sign. They span 0.06 eV, or 4% of their mean size.", "parts_in_r²SCAN_eV": {"initial_state": 1.61, "screening": -0.18}, "alignment_and_images_included_in_r²SCAN_eV": -0.45, "reference_sites_in_r²SCAN": [{"is_this_atom's": true, "share": 0.75, "neighbours": "3 Si at 1.73 to 1.74 Å", "Bader_charge_e": -2.31, "shift_from_the_mean_eV": 0.1}, {"share": 0.25, "neighbours": "3 Si at 1.73 Å", "Bader_charge_e": -2.31, "shift_from_the_mean_eV": -0.3}]}], "structure_in_r²SCAN": {"shape": "One B lies on a 4-fold site of Si, with 4 N at 1.57 to 1.65 Å. One O lies between the sites, with 1 N at 1.52 Å and 1 Si at 1.77 Å. Those two atoms are 2.56 Å apart.", "largest_force_eV_per_Å": 0.02, "triplet_above_the_closed_shell_at_this_structure_and_k_point_eV": 4.51, "nearest_and_most_shifted_atoms": {"columns": "atom, x, y and z (Å from the defect's middle), Bader charge (e), and initial-state shift (eV; B 1s, N 1s, O 1s and Si 2p) from its own site in the perfect crystal, or for one of the defect's own atoms from its reference", "rows": ["B1 0.740 -0.679 0.796 +2.23 +0.05", "O2 -0.740 0.679 -0.796 -0.93 -3.01", "N3 0.691 0.204 -0.597 -1.47 +1.61", "N4 2.037 -1.558 0.735 -2.26 -0.68", "N5 -0.557 -1.597 0.741 -2.25 -0.82", "N6 0.703 0.299 2.081 -2.25 -0.81", "Si7 0.380 2.045 -0.721 +3.10 -0.18", "Si8 0.746 -0.639 -2.172 +3.08 -0.26", "N9 -0.261 2.701 -2.227 -2.30 -0.73", "N10 -0.278 2.663 0.765 -2.30 -0.81", "N11 -0.634 -1.659 -2.189 -2.31 -0.55", "Si12 0.739 -0.578 3.567 +3.08 -0.62", "Si13 -1.421 -2.060 -0.690 +3.08 -0.51", "Si14 1.875 -3.273 0.721 +3.08 -0.50", "N15 -2.691 2.777 -0.735 -2.30 -0.37", "Si16 -1.431 -2.073 2.150 +3.08 -0.61", "Si17 0.532 2.024 2.142 +3.08 -0.64"]}, "references": {"B_Si(-1)": "One B lies on a 4-fold site of Si, with 4 N at 1.60 to 1.62 Å.", "O_N(+1)": "One O lies on a 3-fold site of N, with 3 Si at 1.80 Å. The site of N that holds O is of kind 2 of 2, which has 3 Si at 1.73 Å in the perfect crystal."}, "primitive_cell_Å": ["0.0000 0.0000 -2.9061", "3.8027 -6.5865 0.0000", "-7.6055 0.0000 0.0000"], "supercell_matrix": [[0, 2, 1], [0, 1, -1], [-4, -1, 0]], "nearest_image_Å": 13.2}, "run_times": ["r²SCAN relaxation in VASP, with core levels and a triplet's single point, 3 runs (168 to 169 atoms): 603 to 734 s each on 16 vCPUs (AMD EPYC).", "r²SCAN relaxation of the perfect cell in VASP, with core levels and Bader charges (168 atoms): 447 s on 16 vCPUs (AMD EPYC).", "r²SCAN single point in VASP, and its Bader charges in critic2, 4 runs (168 to 169 atoms): 223 to 279 s each on 16 vCPUs (AMD EPYC).", "r²SCAN single points without a core hole and with each, in VASP, from a semilocal warm-up, 4 runs (168 to 169 atoms): 317 to 838 s each on 16 vCPUs (AMD EPYC, Intel Xeon).", "HSE06 single point without a core hole, in VASP, from a semilocal warm-up, 4 runs (168 to 169 atoms): 684 to 809 s each on 16 vCPUs (AMD EPYC, Intel Xeon).", "HSE06 single point with a core hole, in VASP, from a semilocal warm-up, 7 runs (168 to 169 atoms): 758 to 1,004 s each on 16 vCPUs (AMD EPYC, Intel Xeon).", "PBEsol single points without a core hole and with each, in VASP, from a semilocal warm-up, 4 runs (168 to 169 atoms): 159 to 311 s each on 16 vCPUs (AMD EPYC, Intel Xeon).", "PBEsol single point without a core hole, in VASP, from a semilocal warm-up (168 atoms): 168 s on 16 vCPUs (AMD EPYC)."]}